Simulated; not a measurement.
{"formula": "AgCuS2", "space_group": "Pmmm", "property": "optical response and colour of a metal", "method": {"name": "r²SCAN", "program": "dft", "known_error": "In our tests on 21 metals, its reflectance near 633 nm missed the measured one by 4 percentage points in the median, but by 19 to 28 in copper, TiN and AuAl₂, and in an earlier test by 38 in VN."}, "notes": ["The spectrum is that of independent particles, without local fields or spin–orbit coupling. The free electrons' damping isn't calculated, but taken as 0.1 eV. The transitions between bands are smeared by 0.1 eV, and their lifetimes, which would smooth peaks and dips, are left out.", "A reflectance is a flat surface's at normal incidence, and the colour is that of its mirror reflection in daylight. They and ε are means over polarisations. The film is free-standing and has that mean ε, and the sunlight is AM1.5G. The sphere is far smaller than the wavelength, and a value for a range is a mean over photon energy. The dip is the lowest clear local minimum from 390 to 750 nm, and its place is only rough.", "r²SCAN puts the filled d bands of Ag and Cu too high, so any transitions from them begin too low, in a true metal by some tenths of an eV.", "The lowest plasmon is taken as the first energy at which ε₁ rises through zero with an ε₂ under 2, or under 5 if that zero is sharp. The strongest peak of energy loss can lie far higher."], "values": {"unscreened_plasma_energy_of_free_electrons_eV": 4.39, "least_unscreened_plasma_energy_over_polarisations_eV": 3.13, "polarisation_of_plasmon_and_onset": "along c", "lowest_plasmon_eV": 3.29, "interband_onset_eV": null, "width_of_clear_window_above_plasmon_eV": 0.0, "reflectance_percent": {"450 nm": 26, "550 nm": 33, "633 nm": 35, "650 nm": 33}, "permittivity_at_633_nm": {"ε1": 1.1, "ε2": 7.8}, "dip_in_reflectance": {"wavelength_nm": 480, "reflectance_percent": 21}, "interband_ε2": {"0.5 eV": 15, "0.75 eV": 7.9, "1 eV": 14, "1.25 eV": 4.0, "1.5 eV": 4.9, "2 eV": 7.8, "3 eV": 2.8, "5 eV": 6.0}, "colour_CIELAB": {"L*": 63, "a*": 3, "b*": 10, "C*": 11}, "sunlight_absorbed_by_an_opaque_piece_percent": 54, "daylight_through_a_10_nm_film_percent": 56, "width_of_hyperbolic_range_eV": 0.16, "absorption_of_a_small_sphere_in_water_um2_per_um3": {"400 to 700 nm": 25, "700 to 1350 nm": 17}, "mean_interband_ε2_from_800_to_2500_nm": 8.4}, "structure": {"cell": {"a": 3.386, "b": 3.807, "c": 6.262}, "sites": [["Ag", "1a", 0, 0, 0], ["Cu", "1h", 0.5, 0.5, 0.5], ["S", "2r", 0, 0.5, 0.264]], "relaxed_in": "r²SCAN", "starting_structure": "a calculated one from the Alexandria database"}, "ground_state": {"method": "r²SCAN", "program": "dft", "energy_above_hull_meV_per_atom": 66, "magnetic_order": "none"}, "notes_on_the_results": {"notes": ["The free electrons' plasma energy is 4.39 eV (3.7 along a, 3.1 along b and 5.9 along c). The plasmon is given for light polarised along c, where the crystal conducts best. That polarisation's ε₁ first rises through zero at 1.71 eV, but with an ε₂ of 6.1 that is too damped to count as a plasmon. The lowest zero that is sharp, or has little loss, is the plasmon at 3.29 eV. By axis, the lowest plasmons are: 1.62 eV (a zero at 0.73 eV is too damped) along a, 1.23 eV along b and 3.29 eV (a zero at 1.71 eV is too damped) along c.", "Up to 8 eV, the mean ε₂ of the transitions between bands has local peaks of 17 at 0.4 eV, 16 at 0.9 eV, 7.8 at 2.0 eV and 6.0 at 5.0 eV. For light polarised along c, the ε₂ of the transitions between bands is already over 1 at 0.3 eV, the lowest energy that is looked at, so no onset is given. It is over 1 at the plasmon, so no clear window, in which it would stay under 1, opens there.", "At 633 nm, by axis, ε is 1.9 + 7.9i along a, −0.12 + 3.4i along b and 1.6 + 12i along c. Depending on the polarisation, it reflects 34% along a, 26% along b and 43% along c, a contrast of 17 points.", "Between 0.5 and 5 eV, a small sphere of it in water absorbs with its most prominent peak at 1.12 eV, where its cross-section for each volume is 27 μm² per μm³ and ε is −3.2 + 1.5i for the polarisation that absorbs most. By 5 eV that cross-section has risen further, to 42. The sphere's plasmon needs ε₁ near −3.5 and a small ε₂.", "From 1.28 eV to 1.44 eV the crystal is hyperbolic: ε₁ is negative for one polarisation and positive for another, and in both larger in size than ε₂. The loss matters least at 1.32 eV, where ε is −7.7 + 5.5i along a, 2.8 + 1.4i along b and −14 + 5.6i along c. Its lower end is set by the positive ε₁, and just beyond it ε is 1.1 + 1.1i along b. Its upper end is set by the positive ε₁, and just beyond it ε is 5.8 + 6.4i along b."]}, "run_times": {"this_property": ["r²SCAN single point with independent-particle optics (4 atoms, 720 k-points, 360-point k-mesh for the optics, 50 bands, k·p interpolation between the k-points): 30 s on 4 vCPUs (AMD EPYC)."]}}